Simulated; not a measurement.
{"formula": "V3Ga", "space_group": "Pm-3n", "property": "relaxed structure and ground state", "method": {"name": "BLYP", "program": "dft", "in_general": "The crystal is relaxed with density functional theory in a plane-wave PAW code, using BLYP, a GGA functional, with spin. DFT starts from a learned potential's guess (PET-MAD or PET-OMat) where that lies near the starting structure, and from the starting structure too where the guess goes far. A few collinear magnetic orders are tried wherever a moment survives, and the relaxation keeps the starting symmetry unless such an order lowers it. All this is at 0 K, for perfectly ordered crystals, without zero-point energy, spin–orbit coupling, a Hubbard U or long-range dispersion forces."}, "caution": "Some of these results are doubtful; see the notes after them.", "structure": {"cell": {"a": 4.838}, "sites": [["V", "6c", 0.25, 0, 0.5], ["Ga", "2a", 0, 0, 0]], "relaxed_in": "BLYP", "starting_structure": "a calculated one from the Materials Project", "before_relaxation": {"space_group": "Pm-3n", "cell": {"a": 4.764}, "sites": [["V", "6c", 0.25, 0, 0.5], ["Ga", "2a", 0, 0, 0]]}}, "values": {"volume_Å3_per_atom": 14.16, "density_g_per_cm3": 6.53, "formation_energy_eV_per_atom": -0.098, "band_gap_eV": 0.0, "magnetic_order": "ferromagnetic", "net_spin_moment_μB_per_formula_unit": 0.48, "largest_atomic_spin_moment_μB": 0.12}, "notes_on_the_results": {"notes": ["Relaxed V₃Ga: space group Pm-3n, 8 atoms in the primitive cell, 14.16 Å³ per atom, 6.53 g/cm³", "Neighbours: V has 10 V (2 at 2.42 and 8 at 2.96 Å) and 4 Ga at 2.70 Å. Ga has 12 V at 2.70 Å [icosahedron].", "Formation energy: −0.098 eV per atom, from bcc V (space group Im-3m) and α-Ga (space group Cmce).", "Magnetism: undecided, since the lowest states are too close to rank with confidence. One has no moments, and the results here are for another, which is ferromagnetic, with a net moment of 0.48 μB per formula unit (μ₀M = 0.098 T). The moments within atomic spheres, whose radii are about 0.4 of each atom's shortest bond and so grow with it, are V 0.12 μB. DFT often gives a metal weak moments that the real one lacks, so these may not be real.", "This is the lowest state found from seven collinear starts. With the full k-points, and relaxed only where that promised a gain, the best other state, which has no moments, lies 0.5 meV per V higher.", "Band gap (BLYP): none, so it is a metal. The density of states at the Fermi level, averaged over about 0.1 eV, is 2.09 per eV per atom. Its spin polarisation is 7%, in favour of the majority spin."]}, "run_times": {"this_calculation": ["BLYP single point, 10 runs: from 3 s (8 atoms, 250 k-points, light settings) to 21 s (16 atoms, 250 k-points, spin-polarised, light settings) on 4 vCPUs (AMD EPYC), summing to 72 s.", "BLYP single point (16 atoms, 250 k-points, spin-polarised, light settings): 8 s on 16 vCPUs (AMD EPYC).", "BLYP relaxation (8 atoms, 500 k-points, 5 steps): 5 s on 4 vCPUs (AMD EPYC).", "BLYP single point with band energies (8 atoms, 864 k-points, bands at 85 k-points, spin-polarised): 13 s on 4 vCPUs (AMD EPYC).", "Together these used 8.1 vCPU-minutes."]}}